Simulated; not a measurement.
{"formula": "BaGeF6", "space_group": "R-3m", "property": "Seebeck coefficient against doping and temperature", "of": {"carriers": "electrons"}, "method": {"name": "Boltzmann equation at a constant relaxation time, on r²SCAN's bands with spin–orbit coupling", "program": "The DFT code and BoltzTraP2 26.3.1"}, "notes": ["BoltzTraP2 interpolated the bands from 85 k-points that symmetry leaves distinct, and misses further points near the edges by about 1 meV.", "Each mass is that of one parabolic band with as many electrons and the same conductivity or Seebeck coefficient.", "The values without an axis are for grains of all orientations side by side.", "While one sign of carrier conducts, the coefficient depends on how the relaxation time changes with energy, and not on its length. The second set of values has scattering in proportion to the density of states, which in doped crystals missed measurements by more, nearly always falling short, and sometimes had the wrong sign.", "The highest power factor is sought among the dopings of 10¹⁷ to 10²¹ per cm³ that give the coefficient the carriers' own sign, and leave the Fermi level within 0.5 eV of the gap.", "Doping only moves the Fermi level in the static crystal's bands, which is crude at 10²¹ per cm³. Phonon drag and polarons are left out, and whether the crystal can be so doped or so heated isn't calculated.", "The remaining notes are on the crystal's structure and ground state.", "The gap of a halide in r²SCAN is typically 25 to 35% too narrow, by our tests."], "caution": "Some of these results are doubtful; see the notes after them.", "structure": {"cell": {"a": 7.341, "c": 7.107}, "sites": [["Ba", "3a", 0, 0, 0], ["Ge", "3b", 0, 0, 0.5], ["F", "18h", 0.1137, 0.8863, 0.6515]], "relaxed_in": "r²SCAN", "starting_structure": "a measured one from the Crystallography Open Database"}, "values": {"net_doping_per_cm3": [1e+18, 1e+19, 1e+20, 1e+21], "seebeck_coefficient_microvolt_per_K": {"300 K": [-429, -236, -82, null], "600 K": [-519, -323, -144, null], "900 K": [-573, -376, -188, -55]}, "seebeck_coefficient_with_scattering_by_density_of_states_microvolt_per_K": {"300 K": [-378, -191, -53, null], "600 K": [-469, -274, -102, null], "900 K": [-520, -323, -139, -11]}, "seebeck_coefficient_by_axis_microvolt_per_K": {"a": {"300 K": [-429, -236, -82, null], "600 K": [-519, -323, -143, null], "900 K": [-572, -375, -188, -54]}, "c": {"300 K": [-429, -237, -82, null], "600 K": [-520, -324, -144, null], "900 K": [-574, -377, -190, -58]}}, "conductivity_over_relaxation_time_1e18_per_ohm_m_s": {"300 K": [0.045, 0.45, 4.3, null], "600 K": [0.044, 0.43, 4.2, null], "900 K": [0.042, 0.41, 4.0, 30]}, "conductivity_over_relaxation_time_by_axis_1e18_per_ohm_m_s": {"a": {"300 K": [0.047, 0.46, 4.4, null], "600 K": [0.045, 0.44, 4.3, null], "900 K": [0.042, 0.42, 4.1, 31]}, "c": {"300 K": [0.043, 0.43, 4.1, null], "600 K": [0.042, 0.41, 4.0, null], "900 K": [0.04, 0.4, 3.9, 30]}}, "fermi_level_above_the_conduction_band_bottom_eV": {"300 K": [-0.06, 0.0, 0.12, null], "600 K": [-0.18, -0.06, 0.1, null], "900 K": [-0.33, -0.14, 0.07, 0.49]}, "conductivity_mass_in_electron_masses": {"300 K": [0.62, 0.62, 0.65, null], "600 K": [0.65, 0.65, 0.67, null], "900 K": [0.68, 0.68, 0.7, 0.93]}, "seebeck_mass_in_electron_masses": {"300 K": [0.6, 0.61, 0.61, null], "600 K": [0.61, 0.61, 0.62, null], "900 K": [0.62, 0.62, 0.62, 0.62]}, "highest_power_factor_over_relaxation_time_1e10_W_per_m_K2_s": {"300 K": 3.2, "600 K": 8.7, "900 K": 15}, "doping_at_that_power_factor_per_cm3": {"300 K": 4e+19, "600 K": 1e+20, "900 K": 2e+20}, "seebeck_coefficient_at_that_power_factor_microvolt_per_K": {"300 K": -129, "600 K": -136, "900 K": -142}, "gap_of_these_bands_eV": 7.07}, "ground_state": {"method": "r²SCAN", "program": "dft", "energy_above_hull_meV_per_atom": 0, "magnetic_order": "none"}, "notes_on_the_results": {"notes": ["The bands have a gap of 7.07 eV, against a gap of 7.07 eV without spin–orbit coupling.", "Within 0.3 eV of their bottom, the conduction bands have minima at Γ (one valley).", "A null Seebeck coefficient at one doping is where the Fermi level would lie over 0.5 eV beyond the gap, which wasn't calculated."], "on_the_method": {"known_error": "In our only tests with gaps over 1 eV in r²SCAN, on three oxides and TiCoSb, whose gaps reach 2.2 eV, it fell short of all 14 measured coefficients, typically by a third."}}, "run_times": {"this_property": ["r²SCAN+SOC single point with band energies, 2 runs (8 atoms, 100 k-points): 9 s (bands at 47 k-points) and 10 s (bands at 46 k-points) on 16 vCPUs (AMD EPYC).", "r²SCAN+SOC single point with band energies (8 atoms, 100 k-points, bands at 16 k-points): 12 s on 4 vCPUs (AMD EPYC).", "BoltzTraP2, band interpolation and Boltzmann transport (8 atoms, 8 bands, 85 irreducible k-points): 6 s on 4 vCPUs (AMD EPYC).", "BoltzTraP2, band interpolation and search for valleys (8 atoms, 8 bands, 85 irreducible k-points): 2 s on 4 vCPUs (AMD EPYC).", "Together these used 6.4 vCPU-minutes."]}}